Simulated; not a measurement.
{"formula": "Cs3PmTm2Te6", "space_group": "C2/m", "property": "effective masses", "method": {"name": "r²SCAN+rVV10 without spin–orbit coupling or phonons, as the bare bands' conductivity masses, averaged over each edge's carriers at 300 K", "program": "Our DFT code and BoltzTraP2 26.3.1", "known_error": "We have no test with 4f electrons in the core, and in our tests against HSE06 with spin–orbit coupling, r²SCAN's mean masses were 8% off for the electrons of 12 semiconductors and 13% off for the holes of nine, which were mostly too light."}, "notes": ["A carrier's mass is the harmonic mean over directions.", "The distance to the next band is the least at one k-point, among the states within 0.1 eV of the edge.", "Spin–orbit coupling on its heavy atoms can change the masses markedly.", "Real 4f levels, which are left out, can lie within the gap, and then take the place of a band edge.", "Coordinates of k are in the reciprocal axes of the conventional cell.", "The remaining notes are on the crystal's structure and ground state.", "Pm and Tm are calculated as trivalent, with their 4f electrons held in the core, so those moments and levels are left out. Their PAW files are pslibrary's, regenerated with an added f projector that was set by agreement with VASP.", "Tm's empty 4f level may really lie below the conduction band, and narrow the gap.", "The gap in r²SCAN+rVV10 is typically 20 to 30% too narrow, by our tests.", "With spin–orbit coupling a gap in r²SCAN+rVV10 is usually too narrow, so it needn't be nearer the real one than the gap without.", "The ground state's values with spin–orbit coupling are our DFT code's without it, plus the changes that VASP finds in r²SCAN, since our DFT code can't add it with our PAW files that hold 4f electrons in the core."], "caution": "Some of these results are doubtful; see the notes after them.", "values": {"electron_mass_mₑ": 0.46, "electron_masses_by_direction_mₑ": {"along b": 0.41, "along a": 0.41, "normal to the ab plane": 0.6}, "electron_density_of_states_mass_mₑ": 1.2, "effective_density_of_conduction_states_at_300_K_per_cm3": 3.3e+19, "conduction_bottom_at": "zone-boundary point k = (0.5, 0.5, −0.5)", "distance_to_the_next_conduction_band_eV": 0.28, "hole_mass_mₑ": 0.53, "hole_masses_by_direction_mₑ": {"along a": 0.38, "along b": 0.38, "normal to the ab plane": 2.8}, "hole_density_of_states_mass_mₑ": 1.1, "effective_density_of_valence_states_at_300_K_per_cm3": 2.7e+19, "valence_top_at": "Γ", "distance_to_the_next_valence_band_eV": 0.0}, "structure": {"cell": {"a": 7.785, "b": 13.483, "c": 9.227, "beta": 106.34}, "sites": [["Cs", "2a", 0, 0, 0], ["Cs", "4g", 0, 0.3369, 0], ["Pm", "2d", 0, 0.5, 0.5], ["Tm", "4h", 0, 0.167, 0.5], ["Te", "4i", 0.2207, 0, 0.69], ["Te", "8j", 0.2352, 0.3287, 0.6916]], "relaxed_in": "r²SCAN+rVV10", "starting_structure": "a calculated one from the Alexandria database"}, "ground_state": {"method": "r²SCAN+rVV10", "program": "our DFT code", "energy_above_hull_meV_per_atom": 3, "magnetic_order_without_4f_moments": "none"}, "notes_on_the_results": {"notes": ["Two bands meet at the valence top, to within 5 meV.", "HSE06 puts the conduction bottom at zone-boundary point k = (0, 1, 0), so the electrons' masses may differ from these.", "The remaining notes are on the crystal's structure and ground state.", "The ground state's band edges weren't searched for again with spin–orbit coupling, so its gap with that may be too wide."]}, "run_times": {"this_property": ["Our DFT code, r²SCAN+rVV10 single point with band energies, 6 runs (12 atoms, 3×3×3 k-mesh): from 14 s (bands at 38 k-points) to 38 s (bands at 257 k-points) on 16 vCPUs, summing to 2.6 min.", "BoltzTraP2, band interpolation and Boltzmann transport (12 atoms, 6 bands, 773 irreducible k-points): 15 s on 4 vCPUs (AMD EPYC).", "Together these used 43 vCPU-minutes."]}}